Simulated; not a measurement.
{"formula": "PtSc6O12", "space_group": "R-3", "property": "magnetocrystalline anisotropy and orbital moments", "method": {"name": "r²SCAN with spin–orbit coupling, by second variation with a local stand-in for r²SCAN's exchange–correlation kernel in the spins' response", "program": "dft", "known_error": "On 20 ferromagnetic metals in our tests, given their measured structures and orders, it had the measured easy direction for 15 and the anisotropy constant within a factor of two for 10, but another order can reverse its sign."}, "notes": ["These values belong to the calculated collinear order, which may well not be the real one, and another order would have others.", "The finest k-mesh has 1,280 points, with 124 empty bands and a smearing of 0.1 eV.", "An element's sites are numbered as they come in the structure.", "The remaining notes are on the crystal's structure and ground state.", "The ground state's two gaps alone don't show whether spin–orbit coupling has inverted the bands.", "Without a U, r²SCAN can turn an insulating oxide or halide with moments into a metal.", "r²SCAN can give a metal moments that are too large, or that the real one lacks, and can choose the wrong order."], "caution": "The crystal's structure or ground state is in some doubt; see the notes after the results.", "values": {"anisotropy_constant_MJ_per_m3": null}, "structure": {"cell": {"a": 9.249, "c": 8.728}, "sites": [["Pt", "3a", 0, 0, 0], ["Sc", "18f", 0.0341, 0.2491, 0.6408], ["O", "18f", 0.0268, 0.1909, 0.8818], ["O", "18f", 0.0256, 0.2174, 0.3954]], "relaxed_in": "r²SCAN", "starting_structure": "a calculated one from the Alexandria database"}, "ground_state": {"method": "r²SCAN", "program": "dft", "energy_above_hull_meV_per_atom": 73, "magnetic_order": "ferromagnetic"}, "notes_on_the_results": {"notes": ["None of the figures below is given as a value, since it is an oxide or a halide that comes out as a metal, which is often false and then spoils the anisotropy.", "Spin–orbit coupling is added to the collinear state by second variation. In r²SCAN the spin moments within atomic spheres are Pt 0.58, O1 0.16, O2 0.03 μB. The net spin moment gives μ₀M = 0.11 T.", "The spins come out lying in the plane at right angles to c. Along c they cost 66.23 meV per magnetic atom more, so K = −49.23 MJ/m³, to within about 4.57 from the k-points and their smearing.", "Orbital moments within atomic spheres, in second variation, with the spins along c and then along a, and positive where parallel to the atom's spin: Pt 0.103 and 0.197; O1 0.016 and 0.023 μB.", "The remaining notes are on the crystal's structure and ground state.", "The moments vanish in a run with spin–orbit coupling, so the magnetic order that is given may exist only without it."]}, "run_times": {"this_property": ["r²SCAN single point with force-theorem magnetic anisotropy, 2 runs (19 atoms, 160 k-points, spin-polarised): 40 s and 2.1 min (1,280-point k-mesh for the non-self-consistent bands) on 16 vCPUs (AMD EPYC).", "pymatgen, Ewald sums of magnetic dipoles: 1 s on 4 vCPUs (AMD EPYC).", "Together these used 44 vCPU-minutes."]}}